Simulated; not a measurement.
{"formula": "V2Co3B2", "space_group": "Cmmm", "property": "orbital make-up of the electronic states", "method": {"name": "r²SCAN, with Löwdin's projections of the states", "program": "our DFT code", "known_error": "In our tests on 61 crystals, our DFT code and VASP agreed within 0.05 eV on a centre and 1 point on a share nine times in ten, but another choice of orbitals often changes a share by 10 to 60% of itself, and typically moves a centre by 0.1 eV, or by 0.3 for an early metal's d and 0.7 for a metal's p."}, "notes": ["Our DFT code projects the states on free atoms' orbitals, made orthogonal by Löwdin's method, and our own script averages over energy, so counts and shares are approximate.", "A shell's centre is the mean energy of the middle 80% of its filled states, over all its element's atoms, and its marks are the means around their 10% and 90% points. Its count includes its share of the bonds, so a formally empty shell has one too.", "Energies are from the Fermi level, and states are counted down to −12 eV, or −17 for V 3d and B 2p. A shell may have gaps between its marks, so its centre is a mean and needn't be a level. Weight in a distant band can pull a mark far out, and the centre too.", "Densities of states are of both spins, and are converged to about 5%, except beside narrow peaks and in dips. Those at the Fermi level are averaged over about 0.1 eV, so beside a steep edge they take in its tail.", "The rest of the states lies in shells that aren't named, such as most elements' outer s, or in no orbital, as between the atoms. Most metals' empty p shells aren't projected on, so their neighbours' counts and shares take in part of that weight.", "The remaining notes are on the crystal's structure and ground state.", "r²SCAN puts the magnetic metals Cr, Fe and Co too low in energy beside many of their compounds, so one that has been made can seem unstable, most of all where that element is among its competing phases.", "r²SCAN can give a metal moments that are too large, or that the real one lacks, and can choose the wrong order."], "structure": {"cell": {"a": 2.931, "b": 15.468, "c": 3.022}, "sites": [["V", "4i", 0, 0.1736, 0], ["Co", "2a", 0, 0, 0], ["Co", "4j", 0, 0.4208, 0.5], ["B", "4j", 0, 0.2804, 0.5]], "relaxed_in": "r²SCAN", "starting_structure": "a calculated one from the Alexandria database"}, "values": {"filled_shells": {"V 3d": {"electrons_per_atom": 3.9, "centre_eV": -2.73, "lower_mark_eV": -6.1, "upper_mark_eV": -0.5}, "Co 3d": {"electrons_per_atom": 7.7, "centre_eV": -2.85, "lower_mark_eV": -4.8, "upper_mark_eV": -1.0}, "B 2p": {"electrons_per_atom": 2.7, "centre_eV": -5.0, "lower_mark_eV": -9.3, "upper_mark_eV": -2.2}}, "states_at_the_fermi_level_per_eV_per_atom": 0.55, "mean_states_per_eV_per_atom_in_ranges_from_the_fermi_level": {"−1.5 to 0 eV": 0.63, "−0.3 to 0 eV": 0.62, "0 to 0.3 eV": 0.6, "0 to 1.5 eV": 0.97}, "shares_at_the_fermi_level_percent": {"Co 3d": 51, "V 3d": 40, "B 2p": 2, "the rest": 7}, "states_at_the_fermi_level_per_eV_per_atom_of_its_element": {"V 3d": 0.77, "Co 3d": 0.66, "B 2p": 0.048}}, "ground_state": {"method": "r²SCAN", "program": "our DFT code", "energy_above_hull_meV_per_atom": 86, "magnetic_order": "ferromagnetic"}, "notes_on_the_results": {"notes": ["Within 1.5 eV of the Fermi level the density of states, per eV and atom and averaged over about 0.1 eV, is highest (1.61) at +1.20 eV. It stays above half of that from +0.63 to +1.48 eV. Within 1.5 eV of the Fermi level it is lowest (0.33) at −0.80 eV."]}, "run_times": {"this_property": ["Our DFT code, r²SCAN single point with density of states (7 atoms, 12×12×12 k-mesh, 11,638-point k-mesh for the density of states, spin-polarised): 80 s on 16 vCPUs (AMD EPYC)."]}}